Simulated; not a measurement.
{"formula": "MgPu2Br6", "space_group": "C2/m", "property": "effective masses", "method": {"name": "r²SCAN+rVV10 without spin–orbit coupling or phonons, as the bare bands' conductivity masses, averaged over each edge's carriers at 300 K", "program": "The DFT code and BoltzTraP2 26.3.1"}, "notes": ["A carrier's mass is the harmonic mean over directions.", "The distance to the next band is the least at one k-point, among the states within 0.1 eV of the edge.", "A density-of-states mass is that of one band with both spins which would hold as many carriers.", "The moments are held in their order, which a real crystal may have lost at 300 K. Another order, even of nearly the same energy, can halve or double a heavy mass.", "Values are capped at 50 mₑ. A heavier mass is only rough, and the interpolation's noise can make it far too light.", "In reality an actinide's 5f bands are much changed by spin–orbit coupling and by correlation, which are left out, so the figures for any edge that is made of them are only a rough guide.", "Coordinates of k are in the reciprocal axes of the conventional cell.", "The remaining notes are on the crystal's structure and ground state.", "A partly filled 5f shell has several states in r²SCAN, and a calculation can end in one that is up to 0.1 eV per atom above the lowest, with another gap and another ranking of the magnetic orders. In our tests, r²SCAN put plutonium's dihalides, Pu₂Cl₅ and Pu₂Br₅ 50 to 150 meV per atom below mixtures of the metal and the trihalide. That is doubtful, since a study of the phase diagram of Pu and PuCl₃ found no lower chloride (Los Alamos report LADC-5728).", "r²SCAN puts the filled 5f levels of plutonium too high and the empty ones too low, so the real gap may be much wider than r²SCAN's, as it was by 1.5 to 2 eV in our tests of three dioxides.", "The ground state's two gaps alone don't show whether spin–orbit coupling has inverted the bands.", "r²SCAN+rVV10 can choose the wrong magnetic order, or give one to a crystal that really has none."], "caution": "Some of these results are doubtful; see the notes after them.", "structure": {"cell": {"a": 15.332, "b": 3.89, "c": 9.582, "beta": 106.21}, "sites": [["Mg", "2a", 0, 0, 0], ["Pu", "4i", 0.3256, 0, 0.642], ["Br", "4i", 0.0207, 0, 0.2908], ["Br", "4i", 0.3147, 0, 0.3308], ["Br", "4i", 0.375, 0, 0.9712]], "relaxed_in": "r²SCAN+rVV10", "starting_structure": "a calculated one from the Alexandria database"}, "values": {"electron_mass_mₑ": 7.8, "electron_masses_by_direction_mₑ": {"along b": 4.5, "at 26° from [101]": 6.3, "along [10−1]": "over 50"}, "electron_mass_within_layers_mₑ": 5.3, "electron_density_of_states_mass_mₑ": 6.6, "effective_density_of_conduction_states_at_300_K_per_cm3": 4.2e+20, "conduction_bottom_at": "near k = (1, 0.42, −0.5)", "distance_to_the_next_conduction_band_of_its_spin_eV": 0.0, "distance_to_the_conduction_bottom_of_the_other_spin_eV": 1.04, "hole_mass_mₑ": 18, "hole_masses_by_direction_mₑ": {"along b": 6.2, "at 3° from the normal to the bc plane": "over 50", "at 3° from c": "over 50"}, "hole_mass_within_layers_mₑ": 12, "hole_density_of_states_mass_mₑ": 15, "effective_density_of_valence_states_at_300_K_per_cm3": 1.4e+21, "valence_top_at": "near k = (0.29, 0.41, −0.29)", "distance_to_the_next_valence_band_of_its_spin_eV": 0.0, "distance_to_the_valence_top_of_the_other_spin_eV": "over 3"}, "ground_state": {"method": "r²SCAN+rVV10", "program": "dft", "energy_above_hull_meV_per_atom": 55, "magnetic_order": "ferromagnetic", "kind_of_order_is_decided_in_this_method": false}, "notes_on_the_results": {"notes": ["Electrons, whose edge lies at a point near k = (1, 0.42, −0.5): 4.54 mₑ along b, 6.34 at 26° from [101] and 160 along [10−1], with a harmonic mean of 7.81. Within the layers the mass runs from 4.54 mₑ along b to 6.34 at 26° from [101], with a harmonic mean of 5.29. Their density-of-states mass, that of one band with both spins which would hold as many carriers as all their valleys do, is 6.58 mₑ. At the edge's own wavevector, the next band of its spin lies 0.14 eV higher. Among the states within 0.1 eV of the edge, that vertical distance falls to zero. The other spin's edge lies about 1.04 eV higher.", "The valence band comes within 0.02 eV of its top at a point near k = (1, 0.42, −0.5) too.", "Holes, whose edge lies at a point near k = (0.29, 0.41, −0.29): 6.19 mₑ along b, 280 at 3° from the normal to the bc plane and 610 at 3° from c, with a harmonic mean of 18.0. Within the layers the mass runs from 6.19 mₑ along b to 370 at 26° from [101], with a harmonic mean of 12.2, or 11.0 with the heavier counted as 50. Their band comes within 0.02 eV of that edge at a point near k = (1, 0.42, −0.5), where the gap counts as direct. Their density-of-states mass, that of one band with both spins which would hold as many carriers as all their valleys do, is 14.5 mₑ. At the edge's own wavevector, the next band of its spin lies 0.09 eV lower. Among the states within 0.1 eV of the edge, that vertical distance falls to zero. The other spin's edge lies about 3.39 eV lower.", "HSE06 puts the conduction bottom at zone-boundary point k = (0.5, 0.5, −0.5), so the electrons' masses may differ from these.", "HSE06 puts the valence top near k = (0.67, 0.33, −0.33), so the holes' masses may differ from these.", "The gap of these bands, 0.21 eV, is well under HSE06's, 1.22, so their edges may be other states than the real ones, or have other shapes.", "The remaining notes are on the crystal's structure and ground state.", "The ground state's moments on plutonium are the spins alone, without the orbital moments that spin–orbit coupling brings. The real moments on plutonium, and their order, may be quite different, or they may vanish.", "The magnetic order is undecided, since the lowest states are too close to rank with confidence."], "on_the_method": {"known_error": "We have no test on magnets or on bands as narrow as its electrons' and holes', whose masses depend strongly on the functional, and whose real carriers often hop as small polarons."}}, "run_times": {"this_property": ["r²SCAN+rVV10 single point with band energies, 6 runs (9 atoms, 160 k-points, spin-polarised): from 54 s (bands at 266 k-points) to 2.5 min (bands at 320 k-points) on 16 vCPUs (Intel Xeon), summing to 8.2 min.", "BoltzTraP2, band interpolation and Boltzmann transport (9 atoms, 8 bands, 581 irreducible k-points): 8 s on 4 vCPUs (AMD EPYC).", "Together these used 2.2 vCPU-hours."]}}